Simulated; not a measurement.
{"formula": "C16H10Se4", "space_group": "P2_1/c", "property": "relaxed structure and formation energy", "method": {"name": "r²SCAN+rVV10", "program": "dft", "known_error": "On molecular and organic crystals with hydrogen in our tests, none with a Hubbard U, it put 14 formation energies 0.1 eV per atom below their measured enthalpies, and made volumes 5% too small, on average. Its competing phases and elements may have used any of our builds. Put on one zero, their energies agreed within 0.13 meV per atom in nine of ten, but about one magnetic run in fifty ended in another state."}, "notes": ["The hull is built from a list of measured and predicted phases of these elements, in the same method. Most of those were relaxed by a learned potential and then loosely by DFT, which in a few left the potential's cell as it was.", "The formation energy leaves out zero-point energy, which matters with so much hydrogen.", "The cohesive energy is relative to free atoms, and not to free molecules.", "An organic compound can lie far above the hull and still keep, since its bonds change only over high barriers.", "The groups are judged by their atoms' distances, and leave out bonds to metals.", "A label such as C1 counts that element's sites, in the structure's order.", "Our list of phases has no other structure of this formula, so none was compared."], "caution": "Some of these results are doubtful; see the notes after them.", "values": {"formation_energy_eV_per_atom": 0.122, "energy_above_hull_meV_per_atom": 230, "cohesive_energy_eV_per_atom": 5.13, "band_gap_eV": 1.03, "gap_is_direct": false, "least_direct_gap_eV": 1.13, "density_g_per_cm3": 2.41, "volume_Å3_per_atom": 11.9, "magnetic_order": "none", "covalent_groups_of_non_metals_per_formula_unit": {"C16H10Se4": 1}, "dimensions_of_bonding": 0, "is_polar": false, "nearest_neighbours_Å": {"C–H": 1.08, "C–C": 1.35, "C–Se": 1.91}, "neighbours": {"C1, C2, C3, C4 and C6": "1 H at 1.08 to 1.09 Å and 2 C at 1.39 to 1.40 Å (C–C–C 120 to 121°)", "C5": "3 C (2 at 1.40 and 1 at 1.46 Å)", "C7 and C8": "2 C at 1.35 to 1.46 Å (124 to 128° apart) and 1 Se at 1.91 to 1.93 Å", "H1, H2, H3, H4 and H5": "1 C at 1.08 to 1.09 Å", "Se1 and Se2": "1 C at 1.91 to 1.93 Å and 1 Se at 2.36 Å (C–Se–Se 91 to 92°)"}, "lowest_mixture_of_other_formulas": [{"formula": "C", "share_of_atoms": 0.45}, {"formula": "CH4", "space_group": "I-43m", "share_of_atoms": 0.417, "formation_energy_eV_per_atom": -0.258, "structure_is_from": "the Materials Project"}, {"formula": "Se", "share_of_atoms": 0.133}], "energy_above_that_mixture_meV_per_atom": 230}, "structure": {"cell": {"a": 9.599, "b": 12.983, "c": 5.731, "beta": 92.1}, "sites": [["C", "4e", 0.0242, 0.1193, 0.4322], ["C", "4e", 0.0818, 0.1589, 0.6393], ["C", "4e", 0.1081, 0.0695, 0.2763], ["C", "4e", 0.2241, 0.1492, 0.6895], ["C", "4e", 0.251, 0.0571, 0.3265], ["C", "4e", 0.3083, 0.098, 0.5351], ["C", "4e", 0.3373, 0.4994, 0.6646], ["C", "4e", 0.4617, 0.0294, 0.0819], ["H", "4e", 0.0166, 0.1974, 0.7623], ["H", "4e", 0.0636, 0.04, 0.1132], ["H", "4e", 0.0868, 0.6263, 0.1085], ["H", "4e", 0.2692, 0.1806, 0.8505], ["H", "4e", 0.4182, 0.0873, 0.5794], ["Se", "4e", 0.2646, 0.6304, 0.5684], ["Se", "4e", 0.45, 0.6562, 0.3149]], "relaxed_in": "r²SCAN+rVV10", "before_relaxation": {"source": "a measured one from the Crystallography Open Database", "space_group": "P2_1/c", "cell": {"a": 9.597, "b": 13.453, "c": 5.863, "beta": 91.64}, "sites": [["C", "4e", 0.0238, 0.1185, 0.4136], ["C", "4e", 0.0784, 0.1578, 0.6126], ["C", "4e", 0.1078, 0.0674, 0.2664], ["C", "4e", 0.2169, 0.1461, 0.6683], ["C", "4e", 0.25, 0.0546, 0.3215], ["C", "4e", 0.3027, 0.0946, 0.5245], ["C", "4e", 0.3395, 0.5014, 0.6657], ["C", "4e", 0.4596, 0.0283, 0.0779], ["H", "4e", 0.0211, 0.1925, 0.7101], ["H", "4e", 0.0702, 0.0415, 0.131], ["H", "4e", 0.0705, 0.6263, 0.1226], ["H", "4e", 0.2534, 0.1729, 0.8035], ["H", "4e", 0.3965, 0.0866, 0.5641], ["Se", "4e", 0.2759, 0.6325, 0.5894], ["Se", "4e", 0.461, 0.6565, 0.3427]]}}, "measured": ["Measured at 109 K: a = 9.597 Å, b = 13.453 Å, c = 5.863 Å and β = 91.64° (Chem.Commun., 2014; COD 7115863). The relaxed volume is 5.7% smaller. In the measured cell, the relaxed fractional coordinates put every atom but H within 0.20 Å of its measured place, and every H within 0.33 Å. A measured place of H is often rough, above all where it was found with X-rays, which hardly see H and put it too near the atom that it is bonded to."], "notes_on_the_results": {"notes": ["DFT reaches this structure both by itself and after a learned potential has taken the relaxation's first steps. No distortion of lower symmetry was looked for, except any that an order of spins or orbitals brings, so the crystal may be unstable against one.", "Its volume ends 6% smaller than in the measured structure from which it began. The calculation leaves out thermal and zero-point expansion.", "The strongest bonds, judged by their lengths, form separate C₁₆H₁₀Se₄ groups, and the shortest contact between those is H–H at 2.03 Å. Between atoms other than H it is C–C at 3.23 Å.", "The formation energy is relative to graphite, H₂ molecules and trigonal Se.", "No moments survive from a start with parallel spins.", "The band gap is indirect, from the zone-boundary point k = (0.5, 0.5, −0.5) to Γ. The least direct gap lies at Γ. Here k is in the reciprocal axes of the conventional cell.", "In our tests on crystals of molecules, so narrow a gap in r²SCAN+rVV10 was typically 25 to 40% narrower than HSE06's, which may itself be too narrow."]}, "run_times": {"relaxation_and_ground_state": ["The learned potential PET-MAD, first guess at the structure, which DFT may not use (60 atoms): 22 s on 4 vCPUs (AMD EPYC).", "r²SCAN+rVV10 single point, 2 runs (60 atoms, 12 k-points, spin-polarised): 15 to 18 s each on 16 vCPUs (Intel Xeon).", "r²SCAN+rVV10 relaxation, 4 runs (60 atoms): from 17 s (8 k-points, 8 steps) to 43 s (12 k-points, 14 steps) on 16 vCPUs (Intel Xeon), summing to 1.8 min.", "r²SCAN+rVV10 single point with band energies, 3 runs (60 atoms, 20 k-points): from 13 s (bands at 45 k-points) to 48 s (bands at 64 k-points) on 16 vCPUs, summing to 85 s.", "Together these used 62 vCPU-minutes."]}}